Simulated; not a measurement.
{"formula": "KMn(PO4)2", "space_group": "P-1", "property": "band gap", "method": {"name": "HSE06, without phonons or spin–orbit coupling", "program": "dft", "known_error": "In our tests on 44 magnetic insulators of 3d metals, HSE06 missed the measured gap, mostly an edge of absorption, by 0.7 eV on average, and was usually too wide."}, "notes": ["The least direct gap is taken within one spin.", "HSE06's band edges were sought on its k-mesh, at points where the ground state's bands lie at or near their edges, and where its own levels pointed to a narrower gap. So a place that symmetry doesn't fix is usually taken from those bands, and is only rough.", "HSE06 can hold up moments and open a false gap in a compound that is really a metal, as many with one d electron or a mixed valence are.", "Coordinates of k are in the reciprocal axes of the conventional cell.", "The remaining notes are on the crystal's structure and ground state.", "r²SCAN+U can choose the wrong magnetic order, or give one to a crystal that really has none."], "structure": {"cell": {"a": 4.812, "b": 4.816, "c": 7.439, "alpha": 84.84, "beta": 85.04, "gamma": 60.85}, "sites": [["K", "1a", 0, 0, 0], ["Mn", "1b", 0, 0, 0.5], ["P", "2i", 0.3572, 0.3544, 0.2876], ["O", "2i", 0.0814, 0.6766, 0.3451], ["O", "2i", 0.3011, 0.0742, 0.3583], ["O", "2i", 0.3202, 0.702, 0.6532], ["O", "2i", 0.3662, 0.3488, 0.0809]], "relaxed_in": "r²SCAN+U (U = 1.7 eV on Mn)", "starting_structure": "a calculated one from the Open Quantum Materials Database"}, "values": {"band_gap_eV": 1.03, "gap_type": "indirect", "valence_top_at": "near k = (0.29, −0.34, 0.08)", "conduction_bottom_at": "zone-boundary point k = (0, 0.5, 0)", "least_direct_gap_eV": 1.09, "least_direct_gap_at": "zone-boundary point k = (0, 0.5, 0)", "sizes_of_the_largest_moments_within_atomic_spheres_μB": {"Mn": 2.61, "O": 0.32}}, "ground_state": {"method": "r²SCAN+U", "program": "dft", "energy_above_hull_meV_per_atom": 90, "band_gap_eV": 0.41, "magnetic_order": "ferromagnetic", "kind_of_order_is_decided_in_this_method": false}, "notes_on_the_results": {"notes": ["Both edges belong to the majority spin.", "The remaining notes are on the crystal's structure and ground state.", "The crystal's relaxation began in space group P-3 with 12 atoms in the primitive cell, and didn't keep that symmetry."]}, "run_times": {"this_property": ["HSE06 single point with band energies (12 atoms, 60 k-points, bands at 10 k-points, spin-polarised): 26 s on 16 vCPUs (AMD EPYC)."]}}